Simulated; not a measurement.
{"formula": "Tl9CeTe6", "space_group": "I4/m", "property": "magnetic ground state among collinear orders", "method": {"name": "r²SCAN+rVV10", "program": "dft", "known_error": "On compounds of Ce, Yb and the actinides in our tests, it told rightly whether a magnet has a net moment or is an antiferromagnet in 29 of 41, and gave moments to 30 of 43 that have no magnetic order."}, "notes": ["The moments are spins alone, and a site's is that within a sphere whose radius is about 0.4 of its atom's shortest bond.", "The values with spin–orbit coupling rest on a further run, with no atom moved and the spins started along c. All the others leave it out.", "r²SCAN leaves the 4f electron of trivalent Ce at the Fermi level, which can make an insulator a metal. A partly filled 4f shell has several states in r²SCAN, and a calculation can end in one that is up to 0.1 eV per atom above the lowest.", "The ground state's two gaps alone don't show whether spin–orbit coupling has inverted the bands.", "Beside the open 4f shell of trivalent Ce, Eu or Yb, the gap in r²SCAN+rVV10 usually opens at the 4f levels, and was 4 to 8 times too narrow in our tests on five oxides.", "With spin–orbit coupling a gap in r²SCAN+rVV10 is usually too narrow, unless the bands are inverted, so it needn't be nearer the real one than the gap without.", "The moment on Ce is the spin alone, without the orbital moment, which opposes the spin and is usually larger."], "caution": "Some of these results are doubtful; see the notes after them.", "structure": {"cell": {"a": 8.924, "c": 13.222}, "sites": [["Tl", "2a", 0, 0, 0], ["Tl", "16i", 0.1367, 0.3428, 0.16], ["Ce", "2b", 0, 0, 0.5], ["Te", "4e", 0, 0, 0.2596], ["Te", "8h", 0.1711, 0.6531, 0]], "relaxed_in": "r²SCAN+rVV10", "starting_structure": "a calculated one from the Materials Project"}, "values": {"magnetic_order": "ferromagnetic", "kind_of_order_is_decided_in_this_method": false, "net_moment_μB_per_formula_unit": 1.0, "magnetisation_T": 0.022, "site_moments_μB": {"Ce": 1.05}, "with_spin_orbit": {"sizes_of_spin_moments_μB": {"Ce": 1.04}, "net_spin_moment_μB_per_formula_unit": 0.99}, "without_it_on_the_same_k_points": {"sizes_of_spin_moments_μB": {"Ce": 1.05}, "net_spin_moment_μB_per_formula_unit": 1.0}, "list_of_orders": [{"order": "spins opposed in all of the Ce–Ce pairs at 8.92 Å and half at 9.14 Å", "energy_meV_per_magnetic_atom": -0.1}, {"order": "parallel spins", "energy_meV_per_magnetic_atom": 0}, {"order": "spins opposed in none of the Ce–Ce pairs at 8.92 Å and all at 9.14 Å", "energy_meV_per_magnetic_atom": 0.1}, {"order": "spins opposed in half of the Ce–Ce pairs at 8.92 Å and half at 9.14 Å", "energy_meV_per_magnetic_atom": 0.1}]}, "ground_state": {"method": "r²SCAN+rVV10", "program": "dft", "energy_above_hull_meV_per_atom": 0}, "notes_on_the_results": {"notes": ["By their coarse meshes of k-points, the list's energies can be several meV off.", "The magnetic order is undecided, since the lowest states are too close to rank with confidence. One of them has opposed spins and no net moment, and the values are for another. The spins lie 8.9 Å or more apart and hardly couple, so they would be paramagnetic at all but the lowest temperatures.", "No state is clearly lower than this one, of those found from five collinear starts. The list's distances and energies, per Ce, are from rougher runs with fewer k-points, on the structure relaxed from parallel spins. With the full k-points, and relaxed only where that promised a gain, the best other state lies 0.1 meV per Ce lower. That is so slight that parallel spins are shown by convention. The list leaves out the state without moments, which lies at +659."]}}